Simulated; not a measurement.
{"formula": "Cs2MnSnSe4", "space_group": "Fddd", "property": "Mössbauer parameters", "of": {"nucleus": "119Sn"}, "method": {"name": "r²SCAN+rVV10", "program": "dft", "known_error": "In our tests its isomer shifts missed 27 measured ones by 0.12 mm/s on average, and its splittings were typically a quarter off, and too large for tin(II)."}, "notes": ["The parameters are for atoms at rest. Velocities are for the γ ray of 23.87 keV. The splitting has the sign of eQVzz, for the excited level's tabulated quadrupole moment Q of −132 mb (Stone, IAEA, INDC(NDS)-0833, 2021).", "The hyperfine field rests on the calculated magnetic order, leaves out its orbital and dipolar parts, and isn't given as a value. At Sb in Pd₂MnSb it was 15% too large (Phys. Rev. C 13, OSTI 7362589).", "The isomer shift is against CaSnO₃ or SnO₂, from the density at the nucleus by a straight line that is fitted to the measured shifts of 27 sites. How well it ranks similar crystals hasn't been tested.", "Spin–orbit coupling is left out, which can move the gradients at and beside Sn. In our tests it moved some heavy elements' by next to nothing, and Bi's in Bi₂Se₃ by over half.", "The gradients are those of the magnetic state, whose order, uneven filling of the orbitals or slight distortion can give a site a gradient or an asymmetry that the structure's symmetry forbids.", "The remaining notes are on the crystal's structure and ground state.", "Without a U, the gap in r²SCAN+rVV10 of a compound with moments on an open d shell can be several times too narrow.", "r²SCAN+rVV10 can choose the wrong magnetic order, or give one to a crystal that really has none."], "structure": {"origin_choice": 2, "cell": {"a": 6.351, "b": 14.241, "c": 24.744}, "sites": [["Cs", "16g", 0.125, 0.125, 0.4438], ["Mn", "8a", 0.125, 0.125, 0.125], ["Sn", "8b", 0.125, 0.125, 0.625], ["Se", "32h", 0.1211, 0.2768, 0.9324]], "relaxed_in": "r²SCAN+rVV10", "starting_structure": "a calculated one from the Alexandria database"}, "values": {"sites": {"Sn": {"isomer_shift_mm_per_s": 1.47, "quadrupole_splitting_mm_per_s": 0.12, "Vzz_1e21_V_per_m2": -1.35, "asymmetry": 0.74, "Vzz_axis": "along a", "contact_hyperfine_field_T": null}}}, "ground_state": {"method": "r²SCAN+rVV10", "program": "dft", "energy_above_hull_meV_per_atom": 5, "magnetic_order": "antiferromagnetic"}, "notes_on_the_results": {"notes": ["At Sn the calculation gives a contact hyperfine field of size 0.4 T.", "By Löwdin's projections, Sn's valence shell holds 1.21 s and 2.17 p electrons, of which the p orbital along the axis of Vzz holds 0.75 electrons, and the two across it 0.71 each on average. These counts move charge from anions to cations, so they compare only between sites with like neighbours, and to about 0.03 electron. In our tests an imbalance of under 0.2 electron followed the gradient poorly. In a few test crystals an s electron was worth about +3.6 mm/s of shift, and a p electron −0.4."]}, "run_times": {"this_property": ["r²SCAN+rVV10 single point with electric field gradients (32 atoms, 48 k-points, spin-polarised): 2.9 min on 16 vCPUs (Intel Xeon).", "r²SCAN+rVV10 single point (32 atoms, 48 k-points, spin-polarised): 97 s on 16 vCPUs (AMD EPYC).", "Together these used 71 vCPU-minutes."]}}